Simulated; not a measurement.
{"formula": "Pt", "space_group": "Fm-3m", "property": "dilute substitutional solute", "of": {"solute": "Al"}, "method": {"name": "r²SCAN supercell, relaxed in a fixed cell and corrected for its strain", "program": "dft", "known_error": "In pure non-magnetic metals, plain r²SCAN missed 22 measured heats of solution by 0.13 eV on average and up to 0.5, 32 changes of volume by 0.6 Å³ and up to 3.8, with transition metals' the worst, and 18 bindings with a vacancy by 0.07 eV and up to 0.2, and all three heats at saturation were 0.3 to 0.7 eV too high."}, "notes": ["One atom of Al took the place of one of Pt in a supercell of 48 atoms that repeats every 9.7 Å, and the atoms were relaxed in the fixed cell.", "No site between the atoms was calculated. Each relaxation kept its starting symmetry, so a lower form with less would have been missed. Zero-point motion and the entropy of vibrations are left out.", "The values leave out spin–orbit coupling."], "caution": "The crystal's structure or ground state is in some doubt; see the notes after the results.", "values": {"replaces": "Pt", "heat_of_solution_from_its_element_eV": -2.98, "heat_of_solution_at_saturation_eV": 0.08, "change_of_volume_Å3_per_solute_atom": -2.0, "strongest_binding_with_a_neighbouring_vacancy_eV": -0.02}, "structure": {"cell": {"a": 3.94}, "sites": [["Pt", "4a", 0, 0, 0]], "relaxed_in": "r²SCAN", "starting_structure": "a measured one from the Crystallography Open Database"}, "ground_state": {"method": "r²SCAN", "program": "dft", "energy_above_hull_meV_per_atom": 0, "magnetic_order": "none"}, "notes_on_the_results": {"notes": ["Its heat of solution is −2.98 eV, counted from fcc Al (space group Fm-3m), so dissolving it gives off heat. At saturation the heat is 0.08 eV, with a chemical potential, counted from the element at 0 K, of −3.06 eV for Al, in equilibrium with solid Pt₈Al from OQMD. That heat depends on how stable solid Pt₈Al really is, for which only a predicted structure was used. The higher that is, the less dissolves.", "Relaxing moves the nearest atoms: 12 Pt by 0.05 Å inwards on average. By the cell's stress and the host's bulk modulus, each atom of Al would shrink the crystal by 2.0 Å³, or 13% of a mean atom's volume. No moment was put on the solute.", "Its binding energy with a vacancy of Pt at 2.79 Å is −0.02 eV, which is too little to tell from none. There the Al moves 0.05 Å towards the empty site. That is counted from the solute and the vacancy in cells of their own, with every cell corrected for its strain.", "The remaining notes are on the crystal's structure and ground state.", "Learned potentials relaxed some other structures of this formula and put them higher, and DFT didn't calculate them, so one may still be lower."]}, "run_times": {"this_property": ["Choice of a supercell: 4 s on 16 vCPUs (AMD EPYC).", "r²SCAN single point, 3 runs (1 atom, 10,080 k-points): 39 to 46 s each on 4 vCPUs (AMD EPYC), summing to 2.1 min.", "r²SCAN single point, 6 runs: from 70 s (47 atoms, 3×3×3 k-mesh, spin-polarised) to 4.1 min (47 atoms, 210 k-points) on 16 vCPUs (AMD EPYC), summing to 15 min.", "r²SCAN relaxation in a fixed cell, 6 runs (3×3×3 k-mesh): from 29 s (48 atoms, 4 steps) to 99 s (47 atoms, 5 steps) on 16 vCPUs (AMD EPYC), summing to 5.5 min.", "Together these used 5.6 vCPU-hours.", "Its runs, timed or not, include those on the perfect crystal, but not any shared ones behind its elements' energies and its competing phases."]}}